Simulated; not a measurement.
{"formula": "BaCO3", "space_group": "C2/m", "property": "refractive index and optical absorption", "method": {"name": "r²SCAN by independent particles, moved to HSE06's gap, without excitons, local fields, phonons or spin–orbit coupling", "program": "dft", "known_error": "In our tests on 54 crystals with direct gaps over 1.2 eV, it missed the refractive index measured below the gap by 3% on average, while Abbe numbers were about a quarter too high, and absorption near the edge was often only half the measured."}, "notes": ["Local fields, which are strong in a molecule or a molecular ion, would lower the index most along its bonds, and can halve the birefringence, though they hardly changed a carbonate's.", "The onsets share the error of HSE06's gap. In our tests on 19 crystals other than halides to which it gave over 6 eV, HSE06 missed the measured gap, mostly an edge of absorption, by 0.65 eV on average, and was usually too narrow.", "The remaining notes are on the crystal's structure and ground state.", "The gap in r²SCAN is typically 20 to 30% too narrow, by our tests."], "structure": {"cell": {"a": 7.396, "b": 5.282, "c": 8.914, "beta": 115.69}, "sites": [["Ba", "2a", 0, 0, 0], ["Ba", "2d", 0, 0.5, 0.5], ["C", "4i", 0.1892, 0, 0.7329], ["O", "4i", 0.2107, 0, 0.5983], ["O", "8j", 0.1755, 0.2113, 0.8007]], "relaxed_in": "r²SCAN", "starting_structure": "a calculated one from the Materials Project"}, "values": {"refractive_index_at_long_wavelengths": 1.64, "electronic_permittivity": 2.68, "refractive_index_at_589_nm": 1.65, "refractive_index_at_589_nm_by_polarisation": {"nearly perpendicular to the bc plane": 1.55, "along b": 1.69, "at 9° from c": 1.71}, "birefringence_at_long_wavelengths": 0.155, "birefringence_at_589_nm": 0.164, "abbe_number": 63, "onset_of_direct_absorption_at_1_per_μm_eV": 7.19, "onset_above_band_gap_eV": 1.16, "onset_of_direct_absorption_at_10_per_μm_eV": 7.69, "direct_absorption_at_589_nm_per_μm": 0, "efficiency_of_an_ideal_solar_cell_0.5_μm_thick_by_direct_absorption_percent": 0.0}, "measured": ["Measured on BaCO3 (Pnma): refractive index 1.6 (pigment).", "Measured on BaCO3 (witherite, Pnma): refractive index 1.6 (powder, pigment, direction-averaged).", "Measured on BaCO3 (witherite, Pnma): size of the birefringence 0.148 (single crystal, at 589 nm).", "Measured on BaCO3 (witherite, Pnma): size of the birefringence 0.148 (at 589 nm, gamma minus alpha)."], "ground_state": {"method": "r²SCAN", "program": "dft", "energy_above_hull_meV_per_atom": 34, "magnetic_order": "none"}, "notes_on_the_results": {"notes": ["Every transition is moved up by 1.24 eV, which makes the least direct gap 6.07 eV, as in HSE06. The band gap in HSE06 is 6.03 eV, and without phonons nothing is absorbed between the two.", "The transition across r²SCAN's least direct gap, at Γ, is forbidden or nearly so: its Kane energy 2|p|²/m is under 0.01 eV. The first transition at that point whose mean Kane energy is 1 eV or more lies 1.45 eV higher.", "Direct absorption that is under 1 per μm, but can still matter in a thick piece, begins at the least direct gap of 6.07 eV.", "Some polarisation reaches 1 per μm at 6.96 eV, and at 7.45 eV all of them do, a spread of 0.49 eV. The first polarisation lies along b and the last at 40° from a, 90° apart.", "Up to 13 eV, the mean ε₂, smoothed by 0.1 eV, has peaks of 4.6 at 9.1 eV and 2.4 at 12.5 eV.", "The remaining notes are on the crystal's structure and ground state.", "The crystal lies 34 meV per atom above another structure of this formula, a measured one (COD 9013804) in space group Pnma."]}, "run_times": {"this_property": ["HSE06 single point with band energies (10 atoms, 48 k-points, bands at 5 k-points): 12 s on 16 vCPUs (AMD EPYC).", "r²SCAN single point with independent-particle optics (10 atoms, 120 k-points, 30-point k-mesh for the optics, 75 bands, k·p interpolation between the k-points): 27 s on 4 vCPUs (AMD EPYC).", "r²SCAN single point with independent-particle optics (10 atoms, 120 k-points, 1 k-point for the optics, 31 empty bands): 12 s on 4 vCPUs (AMD EPYC).", "Together these used 5.8 vCPU-minutes."]}}